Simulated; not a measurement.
{"formula": "Ba2CoTeO6", "space_group": "C2/m", "property": "refractive index and optical absorption", "method": {"name": "r²SCAN+U by independent particles, moved to HSE06's gap, without excitons, local fields, phonons or spin–orbit coupling", "program": "dft", "known_error": "We have no test on magnets, and in our tests on 54 other crystals with direct gaps over 1.2 eV, it missed the refractive index measured below the gap by 3% on average."}, "notes": ["In a magnet one shift for all transitions is crude, and those within an ion's own shell, which colour many such crystals, are missing. If p, d or f levels of Te form a band edge, spin–orbit coupling mixes them, which can brighten a weak or forbidden transition, though not one that parity forbids, and can shrink the spread between polarisations.", "The onsets share the error of HSE06's gap. In our tests on 44 magnetic insulators of 3d metals, HSE06 missed the measured gap, mostly an edge of absorption, by 0.7 eV on average, and was usually too wide.", "The remaining notes are on the crystal's structure and ground state.", "In our tests on oxides, the gap in r²SCAN with a U missed measured ones by 0.5 eV on average, and was about as often too wide as too narrow.", "r²SCAN+U can choose the wrong magnetic order, or give one to a crystal that really has none.", "With a U, an order of the d orbitals can distort a crystal far more than it really does."], "values": {"refractive_index_at_long_wavelengths": 1.98, "electronic_permittivity": 3.92, "refractive_index_at_589_nm": 2.02, "refractive_index_at_589_nm_by_polarisation": {"along a": 2.02, "along b": 2.02, "along c": 2.03}, "birefringence_at_long_wavelengths": 0.01, "birefringence_at_589_nm": 0.01, "abbe_number": 33, "onset_of_direct_absorption_at_1_per_μm_eV": 4.1, "onset_above_band_gap_eV": 0.73, "onset_of_direct_absorption_at_10_per_μm_eV": 4.69, "direct_absorption_at_589_nm_per_μm": 0, "efficiency_of_an_ideal_solar_cell_0.5_μm_thick_by_direct_absorption_percent": 0.2}, "structure": {"cell": {"a": 10.09, "b": 5.801, "c": 14.312, "beta": 90.14}, "sites": [["Ba", "4i", 0.0008, 0, 0.7508], ["Ba", "4i", 0.3303, 0, 0.3998], ["Ba", "4i", 0.3334, 0, 0.0887], ["Co", "2a", 0, 0, 0], ["Co", "4i", 0.3359, 0, 0.6487], ["Te", "2c", 0, 0, 0.5], ["Te", "4i", 0.3334, 0, 0.8403], ["O", "4i", 0.1601, 0, 0.5738], ["O", "4i", 0.1739, 0, 0.9141], ["O", "4i", 0.4857, 0, 0.7577], ["O", "8j", 0.073, 0.2343, 0.4195], ["O", "8j", 0.0884, 0.2611, 0.084], ["O", "8j", 0.2416, 0.2716, 0.2445]], "relaxed_in": "r²SCAN+U (U = 2.3 eV on Co)", "starting_structure": "a calculated one from the Open Quantum Materials Database"}, "ground_state": {"method": "r²SCAN+U", "program": "dft", "energy_above_hull_meV_per_atom": 0, "magnetic_order": "antiferromagnetic"}, "notes_on_the_results": {"notes": ["Every transition is moved up by 0.81 eV, which makes the least direct gap 3.38 eV, as in HSE06. That is also its band gap, to within 0.02 eV.", "The transition across r²SCAN+U's least direct gap is forbidden or nearly so: its Kane energy 2|p|²/m is under 0.01 eV. The first transition at that point whose mean Kane energy is 1 eV or more lies 1.28 eV higher.", "Direct absorption that is under 1 per μm, but can still matter in a thick piece, begins at the least direct gap of 3.38 eV.", "Some polarisation reaches 1 per μm at 4.03 eV, and at 4.22 eV all of them do, a spread of 0.20 eV. The first polarisation lies along b and the last at 13° from a, 90° apart.", "Up to 10 eV, the mean ε₂, smoothed by 0.1 eV, has a peak of 1.9 at 6.0 eV.", "The remaining notes are on the crystal's structure and ground state.", "The crystal's relaxation began in space group P-3m1 with 30 atoms in the primitive cell, and didn't keep that symmetry."]}, "run_times": {"this_property": ["HSE06 single point with band energies (60 atoms, 8 k-points, bands at 5 k-points, spin-polarised): 1.8 min on 32 vCPUs (AMD EPYC).", "r²SCAN+U single point with independent-particle optics (60 atoms, 60 k-points, 30-point k-mesh for the optics, 535 bands, k·p interpolation between the k-points, spin-polarised): 5.0 min on 16 vCPUs (AMD EPYC).", "r²SCAN+U single point with independent-particle optics (60 atoms, 60 k-points, 1 k-point for the optics, 183 empty bands, spin-polarised): 7.9 min on 16 vCPUs (AMD EPYC).", "Together these used 4.4 vCPU-hours."]}}